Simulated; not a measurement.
{"title": "Diffusion of Rh through Ir, by vacancies", "series": ["Guests in Ir, on the host's site", "Rh in elemental metals, on the host's site"], "method": "Plane-wave PAW DFT in our DFT code, in a neutral periodic cell of the ideal crystal, of fixed size, at 0 K, with no zero-point energy or spin–orbit coupling. The learned potential PET-OMat-S 1.0 proposed starting structures, and gives none of the values. r²SCAN relaxed them with quicker settings: a 2×2×2 k-mesh, a smearing of 0.2 eV, coarser grids, larger cores for a host's late metals, and plane waves that fade out around 390 eV. r²SCAN's energies are single points at those structures, on a 6×6×6 mesh (interpolated from a coarser one) with that cutoff at 570 eV and a search for lower electronic and magnetic states, and are extrapolated from a smearing of 0.1 eV to none. PBEsol, RPBE and optB86b-vdW gave single points on the coarse mesh, with spin only where r²SCAN has moments and with those structures stretched to each one's own lattice, and take r²SCAN's correction for the mesh.", "search": "The potential found 4 forms and tried 21 paths between them. r²SCAN then made 5 relaxations, screened the saddles that could matter by single points, and made 5 climbing-image elastic bands, from bent starts. No saddle's vibrations were calculated. The search allows one vacancy, within 4.9 Å of the guest, and at most one host atom on a wrong site, so it leaves out clusters of vacancies. This is diffusion through the perfect lattice, while in a real film grain boundaries are often much faster.", "definitions": "The migration barrier is the highest saddle of the lowest path found on which the guest can travel without end, over the defect's lowest form. The pair has to travel as a whole, so the vacancy must also get round the guest, or leave it and come back. A binding energy is positive where the two attract. The activation energies are the highest saddle over the lone guest on its site, with and without the cost of making the vacancy, and hold at low temperature while few guests are paired. But where a vacancy costs less than the binding energy, most guests on these sites are paired in equilibrium, so the one with equilibrium vacancies counts from the pair, and equals the migration barrier. Clusters aren't allowed for. A guest that prefers another sort of site has to pay that difference too. A removed host atom joins the host. A relaxation volume is by how much the defect would swell a free crystal, and directions are on the conventional cell's three axes.", "known_errors": "Against measurements, the main method's activation energies were 7% off on average (0.23 eV, and at worst 32% too low, for Pt in Pt) for self-diffusion in 9 metals, and 6% off on average (0.22 eV, and at worst 17% too high, for Al in Zr) for 14 solutes in Ni, W, Ti and Zr. Differences between guests in one host were off by 0.28 eV, which is 74% of their mean size, and 10 of the 11 over 0.3 eV had the right sign. That misses our mark for the differences. The barrier wasn't checked apart from the other terms. In tests, a final mesh 1.6 times as dense moved 9 barriers by 0.01 eV on average (0.4% of their size, and 0.03 eV at most), and 21 vacancies' formation energies by 0.03 eV on average (1.4% of their size, and 0.13 eV at most). Cells of twice the size moved 14 barriers by 0.09 eV on average (3.0% of their size, and 0.39 eV at most), and 12 vacancies' formation energies by 0.07 eV on average (2.3% of their size, and 0.29 eV at most). VASP in our DFT code's place moved 7 barriers by 0.01 eV on average (0.3% of their size, and 0.02 eV at most), and 4 vacancies' formation energies by 0.01 eV on average (0.3% of their size, and 0.02 eV at most). The search can miss a lower path or form. Of 53 routes that a test searched again, twice as hard and with other potentials, 4 ended with a saddle or a resting form over 0.1 eV lower, and 2 with one that much higher, by up to 23% of the barrier. Binding energies are less sure in proportion. The denser mesh moved 7 of them by 0.03 eV on average (9% of their size, and 0.06 eV at most), and the larger cells moved 10 by 0.04 eV (10%, and 0.14 eV at most).", "host": {"name": "Ir", "structure": "face-centred cubic", "space_group": "Fm-3m (225)", "r²SCAN lattice constants, Å": [3.845, 3.845, 3.845], "r²SCAN bulk modulus, GPa": 377, "supercell": "108 sites, at least 11.53 Å from their images"}, "values": {"migration barrier, eV": {"r²SCAN": 2.65, "PBEsol": 2.78, "RPBE": 2.44, "optB86b-vdW": 2.57}, "vacancy's formation energy, eV": {"r²SCAN": 1.66, "PBEsol": 1.84, "RPBE": 1.48, "optB86b-vdW": 1.75}, "activation energy with equilibrium vacancies, eV": {"r²SCAN": 4.3, "PBEsol": 4.61, "RPBE": 3.91, "optB86b-vdW": 4.31}, "binding energy of the lowest pair, eV": {"r²SCAN": 0.01, "PBEsol": 0.0, "RPBE": 0.01, "optB86b-vdW": 0.01}, "activation energy at a fixed concentration of vacancies, eV": {"r²SCAN": 2.65, "PBEsol": 2.77, "RPBE": 2.43, "optB86b-vdW": 2.56}, "r²SCAN binding energy of a pair 4.71 Å apart, eV": 0.01, "the path's highest hop that moves the guest": {"in which": "the guest moves 2.63 Å", "its top over the lowest pair, eV": {"r²SCAN": 2.29, "PBEsol": 2.43, "RPBE": 2.11, "optB86b-vdW": 2.24}}, "directions": "That barrier is for travel in all three dimensions.", "agreement": "r²SCAN, PBEsol, RPBE and optB86b-vdW put the migration barrier from 2.44 to 2.78 eV, a spread of 13% of r²SCAN's value."}, "rates": {"about": "Each is log₁₀ of a rate in s⁻¹, as ν exp(−E/kT) with that functional's energy. ν is 3.2 THz, the frequency in a sine-shaped well of the limiting hop's r²SCAN height, length and mass. That leaves out the entropy and the number of equivalent hops, which can add two or more decades, and an error of 0.1 eV is 0.75 decades at 400 °C.", "one pair's passages over the highest saddle": {"100 °C": {"r²SCAN": -23.3, "PBEsol": -25.0, "RPBE": -20.4, "optB86b-vdW": -22.2}, "400 °C": {"r²SCAN": -7.4, "PBEsol": -8.3, "RPBE": -5.8, "optB86b-vdW": -6.7}, "800 °C": {"r²SCAN": 0.0, "PBEsol": -0.5, "RPBE": 1.1, "optB86b-vdW": 0.4}}, "one guest atom's, with equilibrium vacancies": {"100 °C": {"r²SCAN": -45.6, "PBEsol": -49.8, "RPBE": -40.3, "optB86b-vdW": -45.8}, "400 °C": {"r²SCAN": -19.7, "PBEsol": -22.0, "RPBE": -16.8, "optB86b-vdW": -19.8}, "800 °C": {"r²SCAN": -7.7, "PBEsol": -9.1, "RPBE": -5.9, "optB86b-vdW": -7.8}}}, "the lowest form, in r²SCAN": {"form": "The guest is on a site of Ir, 0.0 Å from its centre. Empty site: Ir (4.7 Å from the guest).", "guest's nearest atoms' distances, Å": {"Ir": [2.71, 2.71, 2.72, 2.72, 2.72, 2.72, 2.72, 2.72, 2.72, 2.72, 2.73, 2.73]}, "guest's Bader charge, e": 0.13, "guest's Bader volume, Å³": 12.9, "guest's moment, μB": 0.0, "relaxation volume, Å³": -5.8, "atoms around the guest (x y z from it, Å)": "Ir -1.92 -0.01 1.92; Ir 1.92 -0.01 -1.92; Ir 0.00 -1.92 1.92; Ir 1.92 -1.92 0.00; Ir 1.92 0.00 1.92; Ir -1.92 -0.02 -1.92; Ir 0.00 1.93 -1.92; Ir -1.92 1.93 0.00; Ir 0.00 1.93 1.92; Ir 1.93 1.93 0.00; Ir -0.03 -1.95 -1.92; Ir -1.92 -1.95 -0.03"}, "the highest saddle, in r²SCAN": {"on a hop in which": "an atom of Ir moves 2.64 Å", "that atom's nearest atoms' distances, Å": {"Ir": [2.48, 2.48, 2.48, 2.49, 2.9, 2.91, 2.93, 2.93]}, "guest's nearest atoms' distances, Å": {"Ir": [2.69, 2.69, 2.69, 2.71, 2.71, 2.72, 2.72, 2.73, 2.73, 2.73, 2.75]}, "guest's Bader charge, e": 0.14, "guest's Bader volume, Å³": 13.5, "guest's moment, μB": 0.0, "relaxation volume, Å³": -2.2, "atoms around the guest (x y z from it, Å)": "Ir 0.01 -1.89 1.91; Ir -1.91 -0.09 -1.89; Ir -1.91 0.00 1.89; Ir -1.91 1.92 -0.01; Ir 1.94 -1.89 0.00; Ir 0.01 1.94 1.91; Ir 1.94 0.02 1.91; Ir 0.14 -1.87 -1.98; Ir 1.92 1.94 -0.02; Ir 0.00 1.93 -1.94; Ir 1.95 0.04 -1.94"}, "path": {"about": "Energies here are r²SCAN's with the quicker settings, over form A, which is the lowest with the final ones. These hops can be repeated without end, and each round advances the guest by 1.36 Å along [1 0 -1] on average.", "forms": {"A": {"energy, eV": 0.0, "form": "The guest is on a site of Ir, 0.0 Å from its centre. Empty site: Ir (4.7 Å from the guest)."}, "B": {"energy, eV": 0.04, "form": "The guest is on a site of Ir, 0.05 Å from its centre. Empty site: Ir (2.7 Å from the guest)."}}, "hops": [{"from": "A", "to": "B", "in which": "an atom of Ir moves 2.64 Å", "top, eV": 2.82}, {"from": "B", "to": "B", "in which": "the guest moves 2.63 Å", "top, eV": 2.46}, {"from": "B", "to": "A", "in which": "an atom of Ir moves 2.64 Å", "top, eV": 2.82}]}, "run_times": ["r²SCAN relaxation of the perfect supercell, in our DFT code (108 atoms): 62 s on 16 vCPUs (AMD EPYC).", "r²SCAN single points at the full cutoff, on the fine mesh with a search for lower electronic states, and on the coarse mesh, in our DFT code, 8 runs (107 to 108 atoms): 1,034 to 4,024 s each on 16 vCPUs (AMD EPYC, Intel Xeon).", "single points in PBEsol, RPBE, optB86b-vdW, in our DFT code, 4 runs (107 to 108 atoms): 226 to 2,045 s each on 8 vCPUs (AMD EPYC, Intel Xeon).", "relaxations of a reference crystal or molecule in each functional, in our DFT code, 4 runs (1 atoms): 8 to 71 s each on 8 vCPUs (AMD EPYC, Intel Xeon).", "a search for forms and paths with the learned potential PET-OMat-S 1.0, which only proposes structures (107 atoms): 241 s on 8 vCPUs (AMD EPYC).", "a stretch of the search for the lowest path, which is many r²SCAN relaxations and elastic bands, in our DFT code (107 atoms): 2,051 s on 16 vCPUs (AMD EPYC).", "a search for single sites' forms with the learned potential PET-OMat-S 1.0, which only proposes structures, 2 runs (107 to 108 atoms): 53 to 73 s each on 4 vCPUs (AMD EPYC, Intel Xeon).", "r²SCAN relaxations of one site, in our DFT code, 2 runs (107 to 108 atoms): 82 to 260 s each on 8 vCPUs (AMD EPYC)."]}